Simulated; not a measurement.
{"formula": "Si3N4", "crystal": "β-Si3N4", "space_group": "P6_3/m", "property": "how much a point defect lowers the lattice thermal conductivity", "of": {"defect": "Sb on Si's site", "site": "6h (0.1754, 0.406, 0.25)", "charge": -1, "unpaired_electrons": 0, "guest's_distance_from_that_site_in_r²SCAN_Å": 1.7, "masses_amu": {"Sb": 121.8, "Si": 28.1}, "1e20_per_cm3_as_percent_of_the_atoms": 0.1}, "series": ["Defects on Si's site in β-Si3N4, at a charge of −1, as scatterers of heat", "Sb on Si's site in β-Si3N4, at each charge, as a scatterer of heat", "Sb on Si's site in different crystals, at a charge of −1, as a scatterer of heat"], "method": {"programs": "VASP 6.6.1 for the forces, phono3py 4.13 for three-phonon scattering and the Boltzmann equation, FourPhonon 1.3 for four-phonon scattering, and our own scripts for the sum over the three lowest branches, isotope scattering (by Tamura's formula), relaxations, force constants and T-matrix", "steps": ["The defect's spin and starting structure were taken from a separate search of ours in VASP, among several structures. By that search's energies in r²SCAN, set against HSE06's band edges, this is its stable charge for Fermi levels from 2.87 to 5.07 eV above the valence-band top, in a gap of 5.77 eV.", "It was relaxed in r²SCAN in supercells of 84 and 210 sites, and from r²SCAN's structure in HSE06 and in PBEsol in 84, each at that method's own lattice constants, in a uniform background charge. Its distances and stretching constants are given for the large supercell in r²SCAN, and for the small one in the other two.", "In each of those, force constants were calculated for the guest and its first neighbours, and for any far-moved or spin-bearing atoms and their neighbours, by moves of ±0.02 Å, with symmetry used for equivalent atoms. In r²SCAN's small supercell that was done for the nearest 18 atoms, out to about the second neighbours, and every method takes the outer ones' part from there. HSE06 and PBEsol take the change from the small supercell to the large one from r²SCAN. Further out, to about 9 Å, the change in the force constants comes from the defect's strain and the pure crystal's third-order constants.", "Each phonon's rate of scattering is the T-matrix's, which holds to all orders for one defect in an endless crystal (after Mingo and others, 2010). It's averaged over the defect's orientations, multiplied by the concentration, and added to the phonon's other rates. A rate that is given for a frequency is a weighted mean over the phonons within about 12% of it, each scaled to it as the fourth power (or within about 20% and as the square, for the pure crystal's). So near a sharp resonance it can be far from the rate at that very frequency. Mass and bonds interfere, so their separate parts don't add up to the whole. A resonance here is a frequency at which one scattering channel's phase shift rises through an odd multiple of π/2, where that channel scatters as strongly as it can. It may be sharp or very broad, and is counted only if the shift goes on by at least 0.1π before it falls back. The shifts are found with the crystal's spectrum smoothed over about 0.2% of its highest frequency, so a resonance that needs a sharper feature of that spectrum, such as a flat band's edge, isn't counted. In 200 tests on coarser grids of frequencies and wavevectors, 96% gave the same result within 3%. In the others the lowest resonance moved by up to 60%, or was found on only one grid.", "The pure crystal was relaxed in each method, at 0 K and with no thermal expansion. HSE06's was relaxed in r²SCAN with the hybrid's change in the forces and stress added, as found in a supercell of 84 atoms.", "Its harmonic force constants come from moving each atom by ±0.02 Å, in r²SCAN in a supercell of 210 atoms. HSE06's and PBEsol's are those, plus the method's own difference from r²SCAN in 84 atoms. Each supercell has one k-point, away from Γ, and a cutoff of 420 eV. The dipoles' long-range part has VASP's Born charges in PBEsol, and the electronic permittivity in r²SCAN from our DFT code. It's multiplied by 1.01 in HSE06 and 0.93 in PBEsol, as fitted to their distant force constants.", "Its third- and fourth-order constants were fitted to the forces in small, randomly shaken supercells, in r²SCAN and in PBEsol. HSE06 has no fit of its own. It takes r²SCAN's, with the third order multiplied by 1.01, the ratio of the two methods' cubic forces in one shaken supercell.", "The conductivity is the lattice's alone, with three-phonon, four-phonon and natural isotope scattering, and is a mean over directions unless one is named. Relaxation times were summed over a mesh of 1,701 wavevectors, except in the three lowest branches, which our own script summed over 6,000 distinct ones that crowd towards Γ. There the three- and four-phonon rates are interpolated, with the three-phonon ones near Γ calculated on meshes two and four times as fine. For longer waves than were calculated, both are taken to fall as the square of the frequency. What the full solution of the Boltzmann equation adds to the relaxation times' result was taken from a mesh of 275 wavevectors, and the tunnelling between branches was added."], "known_error": "This method missed our pass mark against measurements at 300 K. For 11 impurities that give few free carriers, r²SCAN's added thermal resistivity is typically off by a factor of 1.6, either way, where the mark was 1.5. The worst three are off by 2.5 to 3, and the conductivity itself typically by 22%. Of 21 pairs of their samples that differ clearly, 15 are in the right order. A twelfth impurity gave no result. It's much worse for dopants that give free carriers. For five in Si, 3C-SiC and GaN, the measured added resistivity is typically four times r²SCAN's, and can be far more, probably because the carriers' own scattering is left out. So these values aren't those of a crystal with that many free carriers. The change in the force constants is cut off beyond the nearest atoms, in every method alike. Against r²SCAN's own forces for a frozen sound wave, on ten dopants, that put the bonds' part of the scattering off by about 10% in the middle of the acoustic band, and by a typical factor of 1.5 (2.7 at worst) at the lowest frequencies tested, either way. Against published calculations of 12 defects, r²SCAN's added resistivity is within 40% for nine. For three shallow dopants it's about two to four times smaller than theirs, which we haven't explained."}, "results": {"r²SCAN": {"mean_conductivity_at_300_K_without_free_carriers_W_per_m_K": {"pure": 208, "1e17 per cm³": 207, "1e18 per cm³": 198, "1e19 per cm³": 153, "1e20 per cm³": 69.1, "1e21 per cm³": 25.1}, "defects_per_cm3_that_lower_it_by": {"a tenth": 2.4e+18, "half": 3.7e+19}, "with_1e20_defects_per_cm3": {"fall_at_300_K_percent": 67, "added_thermal_resistivity_at_300_K_m_K_per_kW": 9.7, "conductivity_at_300_K_with_part_of_the_scattering_W_per_m_K": {"the change of mass alone": 88.3, "the change of the bonds alone": 98.8}, "other_conductivities_W_per_m_K": {"across c, at 300 K": {"pure": 143, "with_defects": 54.0}, "along c, at 300 K": {"pure": 337, "with_defects": 99.3}, "at 200 K": {"pure": 395, "with_defects": 96.5}, "at 400 K": {"pure": 137, "with_defects": 55.9}, "at 600 K": {"pure": 80.8, "with_defects": 41.7}, "with boundaries that limit free paths to 20 nm, at 300 K": {"pure": 25.1, "with_defects": 16.1}, "with boundaries that limit free paths to 100 nm, at 300 K": {"pure": 66.8, "with_defects": 27.8}, "with boundaries that limit free paths to 1000 nm, at 300 K": {"pure": 143, "with_defects": 40.9}}, "below_which_half_of_the_heat_is_carried_by_relaxation_times_at_300_K": {"frequency_THz": {"pure": 5.0}, "free_path_nm": {"pure": 260}}, "mean_scattering_rates_of_phonons_at_300_K_per_ns": {"2 THz": {"by_the_defects": 3.8, "by_their_mass_alone": 1.9, "by_their_bonds_alone": 1.1, "in_the_pure_crystal": 5.8}, "3 THz": {"by_the_defects": 110, "by_their_mass_alone": 19, "by_their_bonds_alone": 16, "in_the_pure_crystal": 13}, "4 THz": {"by_the_defects": 180, "by_their_mass_alone": 76, "by_their_bonds_alone": 18, "in_the_pure_crystal": 17}, "6 THz": {"by_the_defects": 140, "by_their_mass_alone": 190, "by_their_bonds_alone": 190, "in_the_pure_crystal": 37}, "8 THz": {"by_the_defects": 190, "by_their_mass_alone": 90, "by_their_bonds_alone": 170, "in_the_pure_crystal": 52}, "12 THz": {"by_the_defects": 150, "by_their_mass_alone": 66, "by_their_bonds_alone": 150, "in_the_pure_crystal": 86}}}, "lowest_resonance": {"frequency_THz": 3.3}, "the_guest's_neighbours": [{"to": "1 N", "distance_Å": 2.04, "stretching_constant_eV_per_Å2": 12.4}, {"to": "2 N", "distance_Å": 2.07, "stretching_constant_eV_per_Å2": 11.3}, {"to": "1 N", "distance_Å": 3.49, "stretching_constant_eV_per_Å2": -1.0}], "Si's_neighbours_in_the_pure_crystal": [{"to": "4 N", "distance_Å": 1.73, "stretching_constant_eV_per_Å2": 15.8}], "principal_stiffnesses_against_moving_that_atom_alone_eV_per_Å2": {"Sb": [16.3, 19.7, 31.0], "Si in the pure crystal": [33.6, 36.5, 38.8]}}, "HSE06": {"mean_conductivity_at_300_K_without_free_carriers_W_per_m_K": {"pure": 207, "1e17 per cm³": 206, "1e18 per cm³": 197, "1e19 per cm³": 152, "1e20 per cm³": 68.9, "1e21 per cm³": 25.1}, "defects_per_cm3_that_lower_it_by": {"a tenth": 2.4e+18, "half": 3.7e+19}, "with_1e20_defects_per_cm3": {"fall_at_300_K_percent": 67, "added_thermal_resistivity_at_300_K_m_K_per_kW": 9.7, "conductivity_at_300_K_with_part_of_the_scattering_W_per_m_K": {"the change of mass alone": 88.3, "the change of the bonds alone": 98.4}, "other_conductivities_W_per_m_K": {"across c, at 300 K": {"pure": 143, "with_defects": 54.0}, "along c, at 300 K": {"pure": 336, "with_defects": 98.8}, "at 200 K": {"pure": 391, "with_defects": 95.7}, "at 400 K": {"pure": 137, "with_defects": 56.0}, "at 600 K": {"pure": 81.0, "with_defects": 41.9}, "with boundaries that limit free paths to 20 nm, at 300 K": {"pure": 25.3, "with_defects": 16.3}, "with boundaries that limit free paths to 100 nm, at 300 K": {"pure": 67.2, "with_defects": 27.9}, "with boundaries that limit free paths to 1000 nm, at 300 K": {"pure": 143, "with_defects": 41.0}}, "below_which_half_of_the_heat_is_carried_by_relaxation_times_at_300_K": {"frequency_THz": {"pure": 5.0}, "free_path_nm": {"pure": 260}}, "mean_scattering_rates_of_phonons_at_300_K_per_ns": {"2 THz": {"by_the_defects": 3.7, "by_their_mass_alone": 1.9, "by_their_bonds_alone": 1.1, "in_the_pure_crystal": 6.0}, "3 THz": {"by_the_defects": 100, "by_their_mass_alone": 19, "by_their_bonds_alone": 15, "in_the_pure_crystal": 13}, "4 THz": {"by_the_defects": 200, "by_their_mass_alone": 76, "by_their_bonds_alone": 18, "in_the_pure_crystal": 17}, "6 THz": {"by_the_defects": 140, "by_their_mass_alone": 190, "by_their_bonds_alone": 190, "in_the_pure_crystal": 37}, "8 THz": {"by_the_defects": 190, "by_their_mass_alone": 89, "by_their_bonds_alone": 170, "in_the_pure_crystal": 53}, "12 THz": {"by_the_defects": 160, "by_their_mass_alone": 66, "by_their_bonds_alone": 150, "in_the_pure_crystal": 86}}}, "lowest_resonance": {"frequency_THz": 3.3}, "the_guest's_neighbours": [{"to": "1 N", "distance_Å": 2.03, "stretching_constant_eV_per_Å2": 13.0}, {"to": "2 N", "distance_Å": 2.05, "stretching_constant_eV_per_Å2": 12.0}, {"to": "1 N", "distance_Å": 3.5, "stretching_constant_eV_per_Å2": -1.0}], "Si's_neighbours_in_the_pure_crystal": [{"to": "4 N", "distance_Å": 1.73, "stretching_constant_eV_per_Å2": 16.1}], "principal_stiffnesses_against_moving_that_atom_alone_eV_per_Å2": {"Sb": [17.0, 20.8, 32.0], "Si in the pure crystal": [33.9, 37.0, 39.3]}}, "PBEsol": {"mean_conductivity_at_300_K_without_free_carriers_W_per_m_K": {"pure": 165, "1e17 per cm³": 164, "1e18 per cm³": 158, "1e19 per cm³": 125, "1e20 per cm³": 57.9, "1e21 per cm³": 20.9}, "defects_per_cm3_that_lower_it_by": {"a tenth": 2.9e+18, "half": 4.2e+19}, "with_1e20_defects_per_cm3": {"fall_at_300_K_percent": 65, "added_thermal_resistivity_at_300_K_m_K_per_kW": 11, "conductivity_at_300_K_with_part_of_the_scattering_W_per_m_K": {"the change of mass alone": 74.8, "the change of the bonds alone": 80.3}, "other_conductivities_W_per_m_K": {"across c, at 300 K": {"pure": 113, "with_defects": 45.0}, "along c, at 300 K": {"pure": 267, "with_defects": 83.6}, "at 200 K": {"pure": 306, "with_defects": 78.5}, "at 400 K": {"pure": 110, "with_defects": 47.3}, "at 600 K": {"pure": 65.5, "with_defects": 35.4}, "with boundaries that limit free paths to 20 nm, at 300 K": {"pure": 23.3, "with_defects": 15.1}, "with boundaries that limit free paths to 100 nm, at 300 K": {"pure": 59.0, "with_defects": 25.4}, "with boundaries that limit free paths to 1000 nm, at 300 K": {"pure": 118, "with_defects": 36.7}}, "below_which_half_of_the_heat_is_carried_by_relaxation_times_at_300_K": {"frequency_THz": {"pure": 4.9}, "free_path_nm": {"pure": 210}}, "mean_scattering_rates_of_phonons_at_300_K_per_ns": {"2 THz": {"by_the_defects": 5.1, "by_their_mass_alone": 2.4, "by_their_bonds_alone": 1.6, "in_the_pure_crystal": 7.8}, "3 THz": {"by_the_defects": 210, "by_their_mass_alone": 22, "by_their_bonds_alone": 17, "in_the_pure_crystal": 17}, "4 THz": {"by_the_defects": 130, "by_their_mass_alone": 95, "by_their_bonds_alone": 20, "in_the_pure_crystal": 21}, "6 THz": {"by_the_defects": 150, "by_their_mass_alone": 160, "by_their_bonds_alone": 170, "in_the_pure_crystal": 45}, "8 THz": {"by_the_defects": 190, "by_their_mass_alone": 80, "by_their_bonds_alone": 180, "in_the_pure_crystal": 66}, "12 THz": {"by_the_defects": 150, "by_their_mass_alone": 62, "by_their_bonds_alone": 150, "in_the_pure_crystal": 110}}}, "lowest_resonance": {"frequency_THz": 3.1}, "the_guest's_neighbours": [{"to": "1 N", "distance_Å": 2.06, "stretching_constant_eV_per_Å2": 11.4}, {"to": "2 N", "distance_Å": 2.08, "stretching_constant_eV_per_Å2": 10.5}, {"to": "1 N", "distance_Å": 3.51, "stretching_constant_eV_per_Å2": -0.8}], "Si's_neighbours_in_the_pure_crystal": [{"to": "4 N", "distance_Å": 1.74, "stretching_constant_eV_per_Å2": 15.6}], "principal_stiffnesses_against_moving_that_atom_alone_eV_per_Å2": {"Sb": [15.2, 18.2, 28.6], "Si in the pure crystal": [31.8, 35.1, 37.2]}}}, "agreement": "At 300 K, 1e20 of these defects per cm³ lower the mean conductivity by 67% in r²SCAN, 67% in HSE06 and 65% in PBEsol. So the methods agree closely on the added resistivity, whose largest value is 1.16 times the smallest. Beside that of the Si that it replaces, the guest's mean stiffness is 38% lower in r²SCAN, 37% lower in HSE06 and 40% lower in PBEsol. In every method the changes of mass and of the bonds scatter about equally. The lowest resonance is at 3.3 THz in r²SCAN, 3.3 THz in HSE06 and 3.1 THz in PBEsol.", "structure": {"host": {"cell_in_Å": {"r²SCAN": {"a": 7.605, "c": 2.906}, "HSE06": {"a": 7.598, "c": 2.902}, "PBEsol": {"a": 7.626, "c": 2.911}}, "sites_in_r²SCAN": [["Si", "6h", 0.1754, 0.406, 0.25], ["N", "2c", 0.3333, 0.6667, 0.25], ["N", "6h", 0.3303, 0.299, 0.25]], "starting_structure": "a measured one from the Crystallography Open Database"}, "the_guest's_place_in_r²SCAN_as_fractions_of_the_cell": [0.057, 0.149, 0.25], "nearby_atoms_in_r²SCAN_in_Å_from_the_guest_with_x_along_a_and_y_in_the_plane_of_a_and_b": [["Sb", 0.0, 0.0, 0.0], ["N", 1.75, 1.06, 0.0], ["N", -0.94, 1.02, 1.53], ["N", -0.94, 1.02, -1.53], ["N", -2.4, -0.76, 0.0], ["Si", -2.43, 0.17, 1.51], ["Si", -2.43, 0.17, -1.51], ["Si", 2.47, 0.58, 1.47], ["Si", 2.47, 0.58, -1.47], ["N", 2.56, -1.17, 1.46], ["N", 2.56, -1.17, -1.46], ["Si", -2.11, -2.5, 0.0], ["Si", -0.08, 1.67, -2.86], ["Si", -0.08, 1.67, 2.86], ["Si", 2.57, -2.13, 0.0], ["N", 1.17, -3.17, 0.0]]}, "notes": {"on all the methods": ["These values are for this defect alone, spread at random, with no clusters or precipitates. The higher concentrations may be far more than the crystal can dissolve.", "A charged defect comes with free carriers or with other defects that balance its charge, and their own scattering is left out, as is any heat that carriers conduct. For a shallow dopant, the free carriers can scatter more than the dopant does.", "The charge's pull on the ions is included only within the supercell. In 16 tests in r²SCAN, carrying it on to 11 Å by Coulomb's law typically raised the added resistivity by about 10% (from −4 to +21%), so it's probably a little low here, unless other charges screen that pull. The rates at the lowest frequencies typically rose by half, and at most nearly threefold, while some others fell. In 56 more tests it moved the lowest resonance by over 10% in about a tenth, and at most by a factor of two.", "In r²SCAN the guest has moved 1.7 Å off the site of the Si that it replaces, so it isn't a plain substitution, and is more like an interstitial beside a vacancy.", "In r²SCAN the defect has less symmetry in the small supercell than in the large one. So where HSE06 and PBEsol split neighbours or stiffnesses that are alike in r²SCAN, that's probably their small supercell's doing.", "Spin–orbit coupling is left out.", "In r²SCAN, the added resistivity at 1e20 per cm³ changes by 1.5% without the finest mesh of wavevectors, by relaxation times, and by 0.27% if the second neighbours' own force constants come from the strain alone.", "Our conductivity of pure β-Si3N4 is about twice the measured one in r²SCAN and HSE06, and 1.5 times in PBEsol. Li and others (1999) found 69 W/(m K) across c and 180 along it, in single grains of a ceramic, and Tatsumi, Togo and Tanaka (arXiv:1612.08480), who quote that, calculated nearly the same. We haven't explained the gap, though fresh force constants in PBEsol gave our own value again within 5%. So our conductivities, and the shares by which defects lower them, may be much too high.", "The pure crystal's own force constants and scattering rates were calculated once beforehand, in 600 core-hours, which the runs below leave out.", "VASP prints its BRMIX warning once in a charged cell's first, rough run, since that starts from neutral atoms' density. That one is harmless."]}, "run_times": ["r²SCAN relaxation in VASP (84 atoms): 386 s on 16 vCPUs (AMD EPYC).", "r²SCAN force constants in VASP, 3 runs (84 atoms): 677 to 1,988 s each on 16 vCPUs (AMD EPYC, Intel Xeon).", "the change in the force constants, and the supercell's stability, 4 runs: 1 to 2 s each on 4 vCPUs (AMD EPYC, Intel Xeon).", "r²SCAN relaxation in VASP, 2 runs (210 atoms): 353 to 1,622 s each on 32 vCPUs (AMD EPYC, Intel Xeon).", "r²SCAN force constants in VASP, 4 runs (210 atoms): 1,215 to 1,776 s each on 32 vCPUs (AMD EPYC, Intel Xeon).", "the T-matrix, and the Boltzmann equation in phono3py, 3 runs: 207 to 249 s each on 16 vCPUs (AMD EPYC, Intel Xeon).", "the scattering's phase shifts, for any resonances, 3 runs: 84 to 95 s each on 16 vCPUs (AMD EPYC).", "HSE06 relaxation in VASP (84 atoms): 506 s on 16 vCPUs (AMD EPYC).", "HSE06 force constants in VASP, 3 runs (84 atoms): 665 to 2,075 s each on 16 vCPUs (AMD EPYC, Intel Xeon).", "PBEsol relaxation in VASP (84 atoms): 153 s on 16 vCPUs (Intel Xeon).", "PBEsol force constants in VASP (84 atoms): 942 s on 16 vCPUs (AMD EPYC)."]}